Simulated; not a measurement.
{"formula": "C10H10K2O8S2", "space_group": "P2_1/c", "property": "effective masses", "method": {"name": "r²SCAN+rVV10 without spin–orbit coupling or phonons, as the bare bands' conductivity masses, averaged over each edge's carriers at 300 K", "program": "The DFT code and BoltzTraP2 26.3.1", "known_error": "We have no test on bands as narrow as its holes', whose masses depend strongly on the functional, and whose real carriers often hop as small polarons, while in our tests the electrons' masses of 12 semiconductors were 8% off HSE06's."}, "notes": ["A carrier's mass is the harmonic mean over directions.", "The distance to the next band is the least at one k-point, among the states within 0.1 eV of the edge.", "Values are capped at 50 mₑ. A heavier mass is only rough, and the interpolation's noise can make it far too light.", "Coordinates of k are in the reciprocal axes of the conventional cell.", "The remaining notes are on the crystal's structure and ground state.", "The gap in r²SCAN+rVV10 is typically 20 to 30% too narrow, by our tests."], "caution": "Some of these results are doubtful; see the notes after them.", "values": {"electron_mass_mₑ": 1.8, "electron_masses_by_direction_mₑ": {"along b": 0.94, "along c": 1.6, "normal to the bc plane": "over 50"}, "electron_density_of_states_mass_mₑ": 2.7, "effective_density_of_conduction_states_at_300_K_per_cm3": 1.1e+20, "conduction_bottom_at": "zone-boundary point k = (0.5, 0, 0)", "distance_to_the_next_conduction_band_eV": 0.32, "hole_mass_mₑ": 6.2, "hole_masses_by_direction_mₑ": {"along b": 3.8, "along c": 4.6, "normal to the bc plane": "over 50"}, "hole_density_of_states_mass_mₑ": 5.6, "effective_density_of_valence_states_at_300_K_per_cm3": 3.3e+20, "valence_top_at": "zone-boundary point k = (0.5, 0, 0)", "distance_to_the_next_valence_band_eV": 0.07}, "structure": {"cell": {"a": 11.03, "b": 8.271, "c": 7.927, "beta": 103.79}, "sites": [["K", "4e", 0.0268, 0.2282, 0.1976], ["H", "4e", 0.1524, 0.5507, 0.5618], ["H", "4e", 0.182, 0.0309, 0.9002], ["H", "4e", 0.2992, 0.2103, 0.4704], ["H", "4e", 0.3517, 0.6492, 0.6287], ["H", "4e", 0.4314, 0.0847, 0.8847], ["C", "4e", 0.3624, 0.6058, 0.05], ["C", "4e", 0.393, 0.179, 0.4636], ["C", "4e", 0.4091, 0.7588, 0.0894], ["C", "4e", 0.4371, 0.0195, 0.5031], ["C", "4e", 0.4679, 0.205, 0.918], ["O", "4e", 0.1336, 0.0436, 0.9874], ["O", "4e", 0.1369, 0.5122, 0.8925], ["O", "4e", 0.1572, 0.7173, 0.1165], ["O", "4e", 0.2158, 0.0613, 0.6951], ["S", "4e", 0.2069, 0.5659, 0.0639]], "relaxed_in": "r²SCAN+rVV10", "starting_structure": "a measured one from the Crystallography Open Database"}, "ground_state": {"method": "r²SCAN+rVV10", "program": "dft", "energy_above_hull_meV_per_atom": 150, "magnetic_order": "none"}, "notes_on_the_results": {"notes": ["Electrons, whose edge lies at the zone-boundary point k = (0.5, 0, 0): 0.94 mₑ along b, 1.63 along c and 2600 normal to the bc plane, with a harmonic mean of 1.79. Their density-of-states mass, with all bands and valleys, is 2.73 mₑ. At the edge's own wavevector, the next band lies 0.47 eV higher. Among the states within 0.1 eV of the edge, that vertical distance falls to about 0.32 eV.", "Holes, whose edge lies at the zone-boundary point k = (0.5, 0, 0): 3.84 mₑ along b, 4.58 along c and 440 normal to the bc plane, with a harmonic mean of 6.24. Their density-of-states mass, with all bands and valleys, is 5.62 mₑ. At the edge's own wavevector, the next band lies 0.30 eV lower. Among the states within 0.1 eV of the edge, that vertical distance falls to about 0.07 eV.", "A check of the slopes at some points suggests that the interpolation makes the holes about 8% too heavy."]}, "run_times": {"this_property": ["r²SCAN+rVV10 single point with band energies, 5 runs (64 atoms, 18 k-points): from 19 s (bands at 26 k-points) to 85 s (bands at 320 k-points) on 16 vCPUs (AMD EPYC), summing to 4.5 min.", "BoltzTraP2, band interpolation and Boltzmann transport (64 atoms, 4 bands, 427 irreducible k-points): 3 s on 4 vCPUs (AMD EPYC).", "Together these used 72 vCPU-minutes."]}}